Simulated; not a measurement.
{"formula": "In2Si2O7", "space_group": "Fd-3m", "property": "refractive index and optical absorption", "method": {"name": "r²SCAN by independent particles, moved to HSE06's gap, without excitons, local fields, phonons or spin–orbit coupling", "program": "dft", "known_error": "In our tests on 54 crystals with direct gaps over 1.2 eV, it missed the refractive index measured below the gap by 3% on average, while Abbe numbers were about a quarter too high, and absorption near the edge was often only half the measured."}, "notes": ["The onsets share the error of HSE06's gap. In our tests on 31 oxides and halides of Zn, Cd, Ga, In, Ge, Sn or Sb, HSE06's gap was nearly always narrower than the measured one, by 0.55 eV on average.", "The remaining notes are on the crystal's structure and ground state.", "A real form can lie above another if it is made at high pressure or temperature. DFT can also misrank two forms, as r²SCAN puts rutile above anatase, and hcp Co above bcc.", "The gap in r²SCAN is typically 20 to 30% too narrow, by our tests."], "caution": "The crystal's structure or ground state is in some doubt; see the notes after the results.", "values": {"refractive_index_at_long_wavelengths": 1.9, "electronic_permittivity": 3.62, "refractive_index_at_589_nm": 1.93, "abbe_number": 50, "onset_of_direct_absorption_at_1_per_μm_eV": 4.79, "onset_above_band_gap_eV": 1.08, "onset_of_direct_absorption_at_10_per_μm_eV": 5.52, "direct_absorption_at_589_nm_per_μm": 0, "efficiency_of_an_ideal_solar_cell_0.5_μm_thick_by_direct_absorption_percent": 0.0}, "structure": {"origin_choice": 2, "cell": {"a": 9.432}, "sites": [["In", "16c", 0, 0, 0], ["Si", "16d", 0.5, 0.5, 0.5], ["O", "8a", 0.125, 0.125, 0.125], ["O", "48f", 0.4289, 0.125, 0.125]], "relaxed_in": "r²SCAN", "starting_structure": "a measured one from the Crystallography Open Database"}, "ground_state": {"method": "r²SCAN", "program": "dft", "energy_above_hull_meV_per_atom": 113, "magnetic_order": "none"}, "notes_on_the_results": {"notes": ["Every transition is moved up by 1.06 eV, which makes the least direct gap 4.22 eV, as in HSE06. The band gap in HSE06 is 3.71 eV, and without phonons nothing is absorbed between the two.", "The transition across r²SCAN's least direct gap, at Γ, is forbidden or nearly so: its Kane energy 2|p|²/m is under 0.01 eV. The first transition at that point whose mean Kane energy is 1 eV or more lies 0.59 eV higher.", "Direct absorption that is under 1 per μm, but can still matter in a thick piece, begins at the least direct gap of 4.22 eV.", "Up to 11 eV, the mean ε₂, smoothed, has peaks of 2.3 at 8.0 eV, 2.3 at 9.2 eV and 3.6 at 10.0 eV.", "The remaining notes are on the crystal's structure and ground state.", "The crystal lies 113 meV per atom above another structure of this formula, a measured one (COD 8101227) in space group C2/m."]}, "run_times": {"this_property": ["HSE06 single point with band energies (22 atoms, 4×4×4 k-mesh, bands at 1 k-point): 19 s on 16 vCPUs (AMD EPYC).", "r²SCAN single point with independent-particle optics, 2 runs (22 atoms, 5×5×5 k-mesh): 8 s (1 k-point for the optics, 31 empty bands) and 66 s (53 empty bands) on 4 vCPUs (AMD EPYC).", "Together these used 10 vCPU-minutes."]}}